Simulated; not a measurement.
{"formula": "Fe3Pu(BO3)4", "space_group": "C2", "property": "refractive index and optical absorption", "method": {"name": "r²SCAN+U by independent particles, moved to HSE06's gap, without excitons, local fields, phonons or spin–orbit coupling", "program": "dft", "known_error": "In our test on PbTe, whose gap spin–orbit coupling nearly closes, this method falsely made it a solar cell of 28% efficiency."}, "notes": ["Spin–orbit coupling, which is left out, splits a partly filled f shell, and may change the gap and this spectrum markedly.", "HSE06 can hold up moments and open a false gap in a compound that is really a metal, as many with one d electron or a mixed valence are.", "The onsets share the error of HSE06's gap. We have no test on such magnets, and in our tests on four magnetic dioxides of actinides HSE06 missed the measured gap by 0.3 eV on average.", "The remaining notes are on the crystal's structure and ground state.", "A partly filled 5f shell has several states in r²SCAN, and a calculation can end in one that is up to 0.1 eV per atom above the lowest, with another gap and another ranking of the magnetic orders. An order of the 5f electrons can distort a crystal far more here than it really does: in our tests it strained a cubic one by 3.5%.", "r²SCAN puts the filled 5f levels of plutonium too high and the empty ones too low, so the real gap may be much wider than r²SCAN's, as it was by 1.5 to 2 eV in our tests of three dioxides.", "The ground state's band edges weren't searched for again with spin–orbit coupling, so its gap with that may be too wide. The ground state's two gaps alone don't show whether spin–orbit coupling has inverted the bands.", "With spin–orbit coupling a gap in r²SCAN+U is usually too narrow, unless the bands are inverted, so it needn't be nearer the real one than the gap without.", "r²SCAN+U can choose the wrong magnetic order, or give one to a crystal that really has none."], "caution": "Some of these results are doubtful; see the notes after them.", "values": {"refractive_index_at_long_wavelengths": 1.96, "electronic_permittivity": 3.85, "refractive_index_at_589_nm": 2.08, "refractive_index_at_589_nm_by_polarisation": {"at 3° from a": 1.97, "along b": 2.14, "nearly perpendicular to the ab plane": 2.14}, "birefringence_at_long_wavelengths": 0.103, "birefringence_at_589_nm": 0.178, "abbe_number": null, "onset_of_direct_absorption_at_1_per_μm_eV": 2.24, "onset_above_band_gap_eV": 0.01, "onset_of_direct_absorption_at_10_per_μm_eV": 2.63, "direct_absorption_at_589_nm_per_μm": 0, "efficiency_of_an_ideal_solar_cell_0.5_μm_thick_by_direct_absorption_percent": 14.5}, "structure": {"cell": {"a": 7.447, "b": 9.689, "c": 6.098, "beta": 112.26}, "sites": [["Fe", "2a", 0, 0, 0], ["Fe", "4c", 0.2272, 0.323, 0.5569], ["Pu", "2a", 0, 0.5347, 0], ["B", "2b", 0, 0.0504, 0.5], ["B", "2b", 0, 0.6026, 0.5], ["B", "4c", 0.2245, 0.2707, 0.0554], ["O", "2b", 0, 0.1929, 0.5], ["O", "2b", 0, 0.4603, 0.5], ["O", "4c", 0.071, 0.9786, 0.3547], ["O", "4c", 0.0862, 0.6692, 0.3661], ["O", "4c", 0.1712, 0.3403, 0.2171], ["O", "4c", 0.2096, 0.1311, 0.024], ["O", "4c", 0.2116, 0.85, 0.0878]], "relaxed_in": "r²SCAN+U (U = 2.5 eV on Fe)", "starting_structure": "a calculated one from the Alexandria database"}, "ground_state": {"method": "r²SCAN+U", "program": "dft", "energy_above_hull_meV_per_atom": 34, "magnetic_order": "antiferromagnetic"}, "notes_on_the_results": {"notes": ["Spin–orbit coupling takes much of r²SCAN+U's gap, so this spectrum, which lacks it, may be far from the real one.", "Every transition is moved up by 1.64 eV, which makes the least direct gap 2.23 eV, as in HSE06. That is also its band gap.", "The transition across r²SCAN+U's least direct gap is forbidden or nearly so: its Kane energy 2|p|²/m is under 0.01 eV. No transition at that point up to 3.0 eV higher has a mean Kane energy of 1 eV.", "Some polarisation reaches 1 per μm at 2.23 eV, and at 3.39 eV all of them do, a spread of 1.15 eV. The first polarisation lies at 41° from c and the last at 9° from a, 80° apart. In between, the strongest absorption falls back to 0.45 per μm, at 2.38 eV.", "Up to 9 eV, the mean ε₂, smoothed by 0.1 eV, has peaks of 1.2 at 2.7 eV, 0.85 at 3.4 eV and 3.4 at 6.7 eV.", "The mean index rises by 0.0730 from 656 to 486 nm, for an Abbe number of 14.9, which doesn't count, since the crystal absorbs at or near those wavelengths.", "Sunlight (AM1.5G) offers 10.1 mA/cm² above the band gap of 2.23 eV, of which a film 500 nm thick on a mirror, with no reflection at its front, absorbs 8.2. With only the radiative loss of a perfect absorber with that gap, a film's efficiency would be 14.5%. That is as uncertain as the absorption near the edge.", "The shift exceeds the gap that it corrects, so the strength of the absorption near the edge is uncertain. Where that absorption is strong, the index is uncertain too, even at long wavelengths. In a magnet one shift for all transitions is crude, and those within an ion's own shell, which colour many such crystals, are missing. With Pu, spin–orbit coupling could lower the edge by anything from almost nothing to about 1.2 eV, and no value from this spectrum is corrected for that. If p, d or f levels of Pu form a band edge, spin–orbit coupling mixes them, which can brighten a weak or forbidden transition, though not one that parity forbids, and can shrink the spread between polarisations. r²SCAN+U misplaces the f levels of Pu, so the transitions from or to them are unreliable.", "The remaining notes are on the crystal's structure and ground state.", "The crystal's relaxation began in space group R32 with 20 atoms in the primitive cell, and didn't keep that symmetry.", "The ground state's moments on plutonium are the spins alone, without the orbital moments that spin–orbit coupling brings. The real moments on plutonium, and their order, may be quite different, or they may vanish."]}, "run_times": {"this_property": ["HSE06 single point with band energies, 2 runs (40 atoms, 18 k-points, bands at 5 k-points, spin-polarised): 9.7 to 79 min each on 16 vCPUs.", "PBEsol+U single point, 2 runs (40 atoms, 9 k-points, spin-polarised): 71 s to 1.8 min each on 4 vCPUs (Intel Xeon).", "PBEsol+U search for the lowest filling of the orbitals (40 atoms, 9 k-points, spin-polarised, light settings): 12 min on 4 vCPUs (Intel Xeon).", "r²SCAN+U single point with independent-particle optics, 2 runs (40 atoms, 108 k-points, spin-polarised): 1.8 min (1 k-point for the optics, 103 empty bands) and 2.8 h (152 empty bands, k·p interpolation between the k-points) on 16 vCPUs.", "Together these used 69 vCPU-hours."]}}